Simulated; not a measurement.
{"formula": "Ca5Ag2Au", "space_group": "I4/mcm", "property": "Bader charges", "method": {"name": "r²SCAN, with Bader's analysis of the density", "program": "our DFT code", "known_error": "In our tests on over 100 crystals, our DFT code's and VASP's mean charges of an element differed by 0.01 e in the median, and by about 0.3 e at most, in perchlorates, where our DFT code's match a calculation with all the electrons."}, "notes": ["A Bader charge is not an oxidation state: in a salt it's usually smaller, and in an alloy it also counts how the atoms share the space.", "Our own script averages the atoms' charges, and gives any maximum of the density on a bond between two like atoms of a non-metal or metalloid to those atoms.", "Electrons between the atoms, as in an electride, count as an atom's unless the density has a maximum there.", "The values leave out spin–orbit coupling."], "values": {"mean_charges_e": {"Ca": 1.27, "Ag": -1.74, "Au": -2.72}, "mean_basin_volumes_Å3": {"Ca": 17.5, "Ag": 40.6, "Au": 58.0}, "electrons_outside_the_atoms_per_formula_unit": 0.13}, "structure": {"cell": {"a": 7.815, "c": 15.024}, "sites": [["Ca", "4c", 0, 0, 0], ["Ca", "16l", 0.1719, 0.6719, 0.1479], ["Ag", "8h", 0.3756, 0.8756, 0], ["Au", "4a", 0, 0, 0.25]], "relaxed_in": "r²SCAN", "starting_structure": "a calculated one from the Alexandria database"}, "ground_state": {"method": "r²SCAN", "program": "our DFT code", "energy_above_hull_meV_per_atom": 16, "magnetic_order": "none"}, "notes_on_the_results": {"notes": ["The density has maxima away from the nuclei, whose 0.13 electrons per formula unit belong to no atom."]}, "run_times": {"this_property": ["Our DFT code, r²SCAN single point with Bader charges (16 atoms, 200 k-points): 75 s on 4 vCPUs (Intel Xeon)."]}}